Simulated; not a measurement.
{"formula": "Gd(SeO3)Br", "space_group": "Pnma", "property": "altermagnetism and spin splitting", "method": {"name": "r²SCAN", "program": "dft", "known_error": "Its classing of a given order agreed with a second analysis for all 137 antiferromagnets in our tests, and r²SCAN overstated the largest splitting by 40% in the one metal that we set against photoemission (Yang et al., arXiv:2405.12575)."}, "notes": ["These values belong to the calculated collinear order, which may well not be the real one, and another order would have others.", "The remaining notes are on the crystal's structure and ground state.", "The gap in r²SCAN is typically 20 to 30% too narrow, by our tests.", "r²SCAN can choose the wrong magnetic order, or give one to a crystal that really has none."], "caution": "Some of these results are doubtful; see the notes after them.", "structure": {"cell": {"a": 7.551, "b": 7.011, "c": 9.09}, "sites": [["Gd", "4c", 0.1091, 0.25, 0.0286], ["Se", "4c", 0.2205, 0.25, 0.6322], ["Br", "4c", 0.4522, 0.25, 0.1767], ["O", "4c", 0.2554, 0.25, 0.8143], ["O", "8d", 0.1366, 0.5742, 0.0715]], "relaxed_in": "r²SCAN", "starting_structure": "a guess, made by putting other elements into another crystal's structure, and relaxing or resizing it with learned potentials"}, "values": {"is_altermagnet": true, "largest_spin_moment_within_a_sphere_μB": 6.85, "wave_type": "d", "mean_splitting_in_the_top_1_eV_of_filled_states_eV": 0.008, "mean_splitting_in_the_bottom_1_eV_of_empty_states_eV": 0.005, "largest_splitting_in_those_filled_states_eV": 0.055, "is_clearly_below_other_sorts_of_order": false, "best_other_order_less_best_altermagnet_meV_per_magnetic_atom": 0.0}, "ground_state": {"method": "r²SCAN", "program": "dft", "energy_above_hull_meV_per_atom": 0, "magnetic_order": "antiferromagnetic", "kind_of_order_is_decided_in_this_method": false}, "notes_on_the_results": {"notes": ["In the calculated order, spins are parallel out to 3.91 Å, and opposed in all of the Gd–Gd pairs at 5.52 Å and in all at 6.12 Å. The real crystal's pattern can be another.", "It is an altermagnet, of d-wave type. No translation or inversion takes one spin's atoms to the other's, but a twofold screw rotation does. So the two spins' bands are split, with a sign that changes across two surfaces through Γ. Of the orders that were searched, the best that isn't an altermagnet lies within 0.5 meV per Gd of it, which is too close to rank. That compares the best order of each sort on the structure and k-points of the search's rougher runs, and so leaves out what each gains by relaxing. An order that alternates from cell to cell is no altermagnet. For each of the 7 distinct ways to double the cell, the one that is most like this order was also run, with no atom moved from this order's own relaxed structure. The lowest of those, which alternates across the (010) planes, lies within 0.5 meV per Gd of it, which is too close to rank. The energy that is given for the best other order counts the lowest of the doubled cells too.", "The splittings leave out spin–orbit coupling, and are between each band and the same band of the other spin at its k-point. A mean splitting is over a mesh of 251 k-points that is skewed to keep off the planes where symmetry allows no splitting. The largest splitting found in the top 1 eV of the filled states is 0.055 eV, between −0.95 and −0.90 eV from the valence top, at a point near k = (0.35, 0.4, 0.26). Bands are paired in order of energy, which understates a splitting where they cross. Here k is in the reciprocal axes of the conventional cell.", "The remaining notes are on the crystal's structure and ground state.", "The magnetic order is undecided, since the lowest states are too close to rank with confidence."]}, "run_times": {"this_property": ["r²SCAN single point with band energies (24 atoms, 96 k-points, bands at 125 k-points, spin-polarised): 2.4 min on 16 vCPUs (Intel Xeon).", "r²SCAN single point, 8 runs (spin-polarised): from 33 s to 2.1 min (both of those: 48 atoms, 32 k-points) on 16 vCPUs (Intel Xeon), summing to 8.7 min.", "Together these used 2.9 vCPU-hours."]}}